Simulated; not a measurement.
{"film": "phosphosilicate glass with one P to eight Si", "gas": "H₂", "bond": "Si–O", "reaction": "Si–O + H₂ → Si–H + H–O", "method": "Plane-wave PAW DFT in VASP 6.6.1, at Γ, in fixed periodic cells with one molecule and no spin. The learned potential PET-MAD, with D3(BJ), proposed paths from each bond's roomiest sides, chose the bonds that DFT repeats, and chose the optimiser's steps. r²SCAN+rVV10 converged every minimum and saddle on its own forces at 400 eV, and relaxed down both sides of each saddle. Vibrations, and the energies that an outcome or a doubt quotes, are also at those settings. The other energies are single points at those structures, at 600 eV and with harder PAW datasets for most non-metals, in r²SCAN+rVV10, r²SCAN, rev-vdW-DF2 and PBE0-D3(BJ), of which the last three may prefer other structures. The top and the products were also tried as a triplet and with opposed spins, in r²SCAN+rVV10.", "cells": "The film is modelled by 5 periodic cells, with no surface, which were chosen from 12 for a low energy and a wide gap. Each was built from chosen groups, with no dangling bond, by Wooten, Winer and Weaire's bond switching on our own rough springs, at a chosen 2.2 g/cm³, so its chemistry is assumed, and a deposited film has more defects. The learned potential PET-MAD-S 1.6 then relaxed each, with or without a brief anneal, and kept whichever of 50 or more local disturbances lowered it, and r²SCAN+rVV10 relaxed it to zero stress. This record uses 3 of them, with their atoms relaxed again in VASP.", "atoms_in_a_cell": {"Si": 32, "P": 4, "O": 74}, "check_against_measurements": "These reactions missed our check against the literature, which is thin, and covers only H₂O and H₂ at Si–O, Ge–O, Si–Si and Si–N. With zero-point energies, r²SCAN+rVV10's lowest energies of reaction were 0.5 to 1.6 eV under four measured enthalpies, in silica, a sodium silicate and amorphous silicon, with one sign right. That mean error of 1.1 eV, or 530% of their size, misses both our first mark of 35% and the looser 0.3 eV that replaced it. Looking afterwards, we found each measured value between our lowest and typical ones, so these quickly made cells' most strained bonds are probably weaker than those that such measurements see. Only two of three measured orders were right, as H₂ came out harder to free from silicon than from its nitride. Two barriers met their mark of 25% on average, which says little: H₂'s release from silicon was 36% too high, and SiO₂'s typical barrier for H₂O matched a value that a model only extrapolates from the growth of cracks.", "known_errors": "In 14 such reactions of small molecules, all four functionals put the top too low against CCSD(T), by 0.16 to 0.23 eV on average (12 to 18%). So their agreement doesn't bound the error, and a rate may be 10³ to 10⁴ times too high at 25 °C, though tunnelling would raise the true one. Their energies of reaction were 0.03 to 0.05 eV off (4 to 8%). At 26 bonds in films, none of them a sulphide or selenide, our second DFT code agreed in r²SCAN+rVV10 to about 0.01 eV (1 to 2%). So did a 2×2×2 mesh, but for In₂O₃ and silicon's Si–Si, where it was 0.05 to 0.08 eV higher (3 to 13%). The search can miss the molecule's lowest pose near a bond, which leaves a barrier too low. The rest is by the learned potential. In a cell twice as wide, tops moved by 0.05 eV on average (3%) and products by 0.08 eV (13%), mostly down. The choice of random bonds leaves a typical value unsure by about 0.2 eV (11% of a top, and 27% of an energy of reaction), and a lowest value depends on these cells' few most strained bonds. In eight cases of silicon's compounds with no metal, a search with twice the effort moved no lowest or median top or energy of reaction by over 0.07 eV (7% of their mean size).", "definitions": "The molecule H–Y splits across one of the film's bonds M–X, to give M–Y and X–H. Here M is Si, X is O, and Y is the molecule's other H. Energies over the free gas include the strain of making room in a cell of fixed volume, which a surface would spare, and which can outweigh the bonds' own energies in a dense film or for a large molecule. The molecule reacts alone, inside the film. A second molecule, a surface, a charge or a radical can lower the barrier greatly. Other reactions, as where H goes to an atom that isn't bonded to M, weren't searched, and may be easier or end lower. These products too may lie lower once they have moved further apart. The top is the path's highest saddle, and the barrier counts from the lowest minimum found before it, which is usually the intact molecule near the bond or bound to M. Its way through the film to that minimum isn't included, and may be the slower step. The potential also proposed other forms of the molecule and of the products near the path's two ends, and the ways between those and the path weren't followed. The energy of reaction is that of the products' lowest form found. Where the film relaxed lower once the gas was taken away, energies count from that. Rates are for one bond, by harmonic transition-state theory, with no tunnelling or back reaction. Only the molecule, M, X and X's own H vibrate, none more softly than 60 cm⁻¹. A prefactor goes with the barrier as given, and so holds the zero-point term. The rate at 1 bar is the rate once there times the chance that a molecule is there, in equilibrium with an ideal gas, and free energies have each gas at 1 bar. The film needn't last at these temperatures.", "search": "The cells have 384 such bonds. The potential searched 24 at random, and 24 more whose tops or products were their cell's lowest in a quicker look at the rest. At the random ones it found a saddle at 24. Those counts aren't DFT's.", "summary_eV": {"the lowest top over the free gas": {"r²SCAN+rVV10": 2.01, "r²SCAN": 2.1, "rev-vdW-DF2": 1.98, "PBE0-D3(BJ)": 1.98}, "the barrier at the bond with the lowest top": {"r²SCAN+rVV10": 2.12, "r²SCAN": 2.12, "rev-vdW-DF2": 2.09, "PBE0-D3(BJ)": 2.11}, "the lowest energy of reaction": {"r²SCAN+rVV10": 0.51, "r²SCAN": 0.62, "rev-vdW-DF2": 0.66, "PBE0-D3(BJ)": 0.41}, "a typical top over the free gas": {"r²SCAN+rVV10": 2.7, "r²SCAN": 2.8, "rev-vdW-DF2": 2.59, "PBE0-D3(BJ)": 2.68, "note": "It's over 3 bonds."}, "a typical barrier": {"r²SCAN+rVV10": 2.7, "r²SCAN": 2.71, "rev-vdW-DF2": 2.57, "PBE0-D3(BJ)": 2.69, "note": "It's over 3 bonds."}, "a typical energy of reaction": {"r²SCAN+rVV10": 1.32, "r²SCAN": 1.42, "rev-vdW-DF2": 1.21, "PBE0-D3(BJ)": 1.24, "note": "It's over 3 bonds."}}, "methods_agree_on": {"the sign of the lowest energy of reaction": true, "the sign of a typical energy of reaction": true, "the order of the bonds' tops": true, "the order of their energies of reaction": true}, "bonds": [{"cell": 1, "atoms_M_and_X": [9, 89], "chosen_for": "being typical", "outcome": "The path has one saddle.", "over_the_free_gas_and_the_bare_film_eV": {"before the top": {"r²SCAN+rVV10": 0.07, "r²SCAN": 0.17, "rev-vdW-DF2": 0.12, "PBE0-D3(BJ)": 0.07}, "top": {"r²SCAN+rVV10": 2.75, "r²SCAN": 2.84, "rev-vdW-DF2": 2.62, "PBE0-D3(BJ)": 2.72}, "products": {"r²SCAN+rVV10": 1.45, "r²SCAN": 1.55, "rev-vdW-DF2": 1.37, "PBE0-D3(BJ)": 1.38}}, "barrier_eV": {"r²SCAN+rVV10": 2.67, "r²SCAN": 2.68, "rev-vdW-DF2": 2.5, "PBE0-D3(BJ)": 2.65}, "r²SCAN+rVV10": {"zero-point_energies_to_add_eV": {"before the top": 0.1, "top": 0.13, "products": 0.26}, "top's_imaginary_wavenumber_with_the_rest_of_the_film_held_per_cm": 671, "bare_film": {"M's_neighbours_Å": "O 1.59, O 1.60, O 1.62, O 1.62", "X's_neighbours_Å": "Si 1.62, Si 1.62", "angles_at_X_from_M_degrees": [148], "distances_Å": {"M–X": 1.62}, "Bader_charges": {"M": 3.28, "X": -1.64}, "gap_at_Γ_eV": {"r²SCAN+rVV10": 5.77, "PBE0-D3(BJ)": 7.79}}, "before the top": {"distances_Å": {"M–X": 1.62, "M–Y": 2.88, "Y–H": 0.74, "X–H": 2.73}, "Bader_charges": {"M": 3.28, "X": -1.65, "Y": -0.02, "H": 0.02}, "Y's_neighbours_Å": "H 0.74", "gap_at_Γ_eV": {"r²SCAN+rVV10": 5.82, "PBE0-D3(BJ)": 7.84}}, "top": {"distances_Å": {"M–X": 1.92, "M–Y": 1.64, "Y–H": 1.18, "X–H": 1.1}, "Bader_charges": {"M": 3.2, "X": -1.52, "Y": -0.6, "H": 0.55}, "gap_at_Γ_eV": {"r²SCAN+rVV10": 5.66, "PBE0-D3(BJ)": 7.49}}, "products": {"distances_Å": {"M–X": 2.79, "M–Y": 1.45, "Y–H": 2.95, "X–H": 0.97}, "Bader_charges": {"M": 3.13, "X": -1.47, "Y": -0.65, "H": 0.66}, "Y's_neighbours_Å": "Si 1.45", "gap_at_Γ_eV": {"r²SCAN+rVV10": 5.79, "PBE0-D3(BJ)": 7.82}}, "atoms_about_M_at_the_top_Å": "Si(M) 0.00 0.00 0.00; O 1.06 -0.62 -1.04; O -1.25 -0.94 0.47; H(Y) -0.93 0.57 -1.23; O 0.93 -0.14 1.37; H(H) -0.82 1.56 -0.61; O(X) -0.22 1.89 0.25; Si 0.59 0.22 2.89; Si -2.83 -0.95 0.21; O -0.84 0.95 2.96; Si 0.53 3.33 -0.12; O -3.16 -1.01 -1.41; O 2.05 3.03 -0.49; O -0.20 3.80 -1.48; O 0.43 4.40 1.08", "rates": {"25 °C": {"log10_prefactor_per_s": 11.7, "log10_rate_once_there_per_s": -33.5, "log10_rate_at_1_bar_per_s": -41.1, "its_range_over_the_methods": [-42.8, -39.0], "free_energy_of_reaction_eV": 2.01}, "400 °C": {"log10_prefactor_per_s": 11.5, "log10_rate_once_there_per_s": -8.5, "log10_rate_at_1_bar_per_s": -14.6, "its_range_over_the_methods": [-15.4, -13.7], "free_energy_of_reaction_eV": 2.48}, "900 °C": {"log10_prefactor_per_s": 11.4, "log10_rate_once_there_per_s": -0.1, "log10_rate_at_1_bar_per_s": -5.6, "its_range_over_the_methods": [-6.0, -5.1], "free_energy_of_reaction_eV": 3.11}}}}, {"cell": 2, "atoms_M_and_X": [27, 77], "chosen_for": "a low top", "outcome": "The path has one saddle.", "over_the_free_gas_and_the_bare_film_eV": {"before the top": {"r²SCAN+rVV10": -0.11, "r²SCAN": -0.02, "rev-vdW-DF2": -0.11, "PBE0-D3(BJ)": -0.13}, "top": {"r²SCAN+rVV10": 2.01, "r²SCAN": 2.1, "rev-vdW-DF2": 1.98, "PBE0-D3(BJ)": 1.98}, "products": {"r²SCAN+rVV10": 0.93, "r²SCAN": 1.03, "rev-vdW-DF2": 0.98, "PBE0-D3(BJ)": 0.84}}, "barrier_eV": {"r²SCAN+rVV10": 2.12, "r²SCAN": 2.12, "rev-vdW-DF2": 2.09, "PBE0-D3(BJ)": 2.11}, "r²SCAN+rVV10": {"zero-point_energies_to_add_eV": {"before the top": 0.04, "top": 0.11, "products": 0.24}, "top's_imaginary_wavenumber_with_the_rest_of_the_film_held_per_cm": 1118, "bare_film": {"M's_neighbours_Å": "O 1.61, O 1.63, O 1.63, O 1.63", "X's_neighbours_Å": "Si 1.63, Si 1.63", "angles_at_X_from_M_degrees": [127], "distances_Å": {"M–X": 1.63}, "Bader_charges": {"M": 3.27, "X": -1.62}, "gap_at_Γ_eV": {"r²SCAN+rVV10": 5.94, "PBE0-D3(BJ)": 7.93}}, "before the top": {"distances_Å": {"M–X": 1.63, "M–Y": 3.7, "Y–H": 0.75, "X–H": 2.95}, "Bader_charges": {"M": 3.27, "X": -1.63, "Y": -0.01, "H": 0.02}, "Y's_neighbours_Å": "H 0.75", "gap_at_Γ_eV": {"r²SCAN+rVV10": 5.98, "PBE0-D3(BJ)": 7.97}}, "top": {"distances_Å": {"M–X": 1.86, "M–Y": 1.66, "Y–H": 1.03, "X–H": 1.21}, "Bader_charges": {"M": 3.22, "X": -1.53, "Y": -0.53, "H": 0.48}, "gap_at_Γ_eV": {"r²SCAN+rVV10": 5.88, "PBE0-D3(BJ)": 7.74}}, "products": {"distances_Å": {"M–X": 2.67, "M–Y": 1.45, "Y–H": 2.22, "X–H": 0.96}, "Bader_charges": {"M": 3.13, "X": -1.44, "Y": -0.66, "H": 0.64}, "Y's_neighbours_Å": "Si 1.45", "gap_at_Γ_eV": {"r²SCAN+rVV10": 5.87, "PBE0-D3(BJ)": 7.79}}, "atoms_about_M_at_the_top_Å": "Si(M) 0.00 0.00 0.00; O 0.40 -1.14 1.09; O 0.76 -0.08 -1.46; H(Y) -1.36 0.72 0.62; O 0.79 1.34 0.60; H(H) -1.79 -0.04 0.08; O(X) -1.46 -1.00 -0.58; O -1.43 1.93 -1.81; Si -1.94 -1.60 -2.02; O -1.04 -0.91 -3.18; O -1.69 -3.21 -2.06; O -3.50 -1.25 -2.14", "rates": {"25 °C": {"log10_prefactor_per_s": 9.8, "log10_rate_once_there_per_s": -25.9, "log10_rate_at_1_bar_per_s": -28.2, "its_range_over_the_methods": [-29.7, -27.7], "free_energy_of_reaction_eV": 1.46}, "400 °C": {"log10_prefactor_per_s": 9.8, "log10_rate_once_there_per_s": -6.1, "log10_rate_at_1_bar_per_s": -8.8, "its_range_over_the_methods": [-9.5, -8.6], "free_energy_of_reaction_eV": 1.91}, "900 °C": {"log10_prefactor_per_s": 9.6, "log10_rate_once_there_per_s": 0.5, "log10_rate_at_1_bar_per_s": -2.2, "its_range_over_the_methods": [-2.6, -2.0], "free_energy_of_reaction_eV": 2.5}}}}, {"cell": 2, "atoms_M_and_X": [32, 82], "chosen_for": "being typical", "outcome": "The path has one saddle.", "over_the_free_gas_and_the_bare_film_eV": {"before the top": {"r²SCAN+rVV10": -0.11, "r²SCAN": -0.03, "rev-vdW-DF2": -0.13, "PBE0-D3(BJ)": -0.14}, "top": {"r²SCAN+rVV10": 2.68, "r²SCAN": 2.78, "rev-vdW-DF2": 2.56, "PBE0-D3(BJ)": 2.66}, "products": {"r²SCAN+rVV10": 1.45, "r²SCAN": 1.54, "rev-vdW-DF2": 1.31, "PBE0-D3(BJ)": 1.35}}, "barrier_eV": {"r²SCAN+rVV10": 2.79, "r²SCAN": 2.81, "rev-vdW-DF2": 2.69, "PBE0-D3(BJ)": 2.79}, "r²SCAN+rVV10": {"zero-point_energies_to_add_eV": {"before the top": 0.02, "top": 0.09, "products": 0.24}, "top's_imaginary_wavenumber_with_the_rest_of_the_film_held_per_cm": 1103, "bare_film": {"M's_neighbours_Å": "O 1.61, O 1.61, O 1.62, O 1.63", "X's_neighbours_Å": "Si 1.62, Si 1.63", "angles_at_X_from_M_degrees": [130], "distances_Å": {"M–X": 1.63}, "Bader_charges": {"M": 3.26, "X": -1.63}, "gap_at_Γ_eV": {"r²SCAN+rVV10": 5.94, "PBE0-D3(BJ)": 7.93}}, "before the top": {"distances_Å": {"M–X": 1.63, "M–Y": 4.01, "Y–H": 0.75, "X–H": 3.27}, "Bader_charges": {"M": 3.26, "X": -1.63, "Y": 0.0, "H": 0.0}, "Y's_neighbours_Å": "H 0.75", "gap_at_Γ_eV": {"r²SCAN+rVV10": 6.0, "PBE0-D3(BJ)": 7.99}}, "top": {"distances_Å": {"M–X": 1.89, "M–Y": 1.68, "Y–H": 1.03, "X–H": 1.19}, "Bader_charges": {"M": 3.21, "X": -1.53, "Y": -0.53, "H": 0.5}, "gap_at_Γ_eV": {"r²SCAN+rVV10": 6.0, "PBE0-D3(BJ)": 7.92}}, "products": {"distances_Å": {"M–X": 3.34, "M–Y": 1.45, "Y–H": 2.41, "X–H": 0.96}, "Bader_charges": {"M": 3.11, "X": -1.44, "Y": -0.65, "H": 0.65}, "Y's_neighbours_Å": "Si 1.45", "gap_at_Γ_eV": {"r²SCAN+rVV10": 5.77, "PBE0-D3(BJ)": 7.76}}, "atoms_about_M_at_the_top_Å": "Si(M) 0.00 0.00 0.00; O -1.36 -0.79 -0.41; O 1.27 -1.02 0.07; O -0.29 0.25 1.60; H(Y) 0.00 1.68 -0.04; H(H) 0.24 1.50 -1.03; O(X) 0.38 0.58 -1.76; Si -2.87 -0.37 -0.09; Si 0.69 0.74 2.77; Si 1.32 0.03 -2.97; O 2.30 -1.09 -2.34; O -1.63 3.36 1.80; O 0.36 -0.53 -4.13; O 2.25 1.29 -3.47", "rates": {"25 °C": {"log10_prefactor_per_s": 9.3, "log10_rate_once_there_per_s": -37.9, "log10_rate_at_1_bar_per_s": -39.1, "its_range_over_the_methods": [-40.7, -37.0], "free_energy_of_reaction_eV": 1.98}, "400 °C": {"log10_prefactor_per_s": 9.2, "log10_rate_once_there_per_s": -11.7, "log10_rate_at_1_bar_per_s": -13.4, "its_range_over_the_methods": [-14.1, -12.5], "free_energy_of_reaction_eV": 2.43}, "900 °C": {"log10_prefactor_per_s": 9.0, "log10_rate_once_there_per_s": -3.0, "log10_rate_at_1_bar_per_s": -4.7, "its_range_over_the_methods": [-5.1, -4.1], "free_energy_of_reaction_eV": 3.03}}}}, {"cell": 3, "atoms_M_and_X": [26, 83], "chosen_for": "being typical", "outcome": "The path has one saddle. The barrier counts from another minimum of the molecule's, which lies 0.23 eV under the path's start.", "over_the_free_gas_and_the_bare_film_eV": {"before the top": {"r²SCAN+rVV10": 0.04, "r²SCAN": 0.14, "rev-vdW-DF2": 0.07, "PBE0-D3(BJ)": 0.03}, "top": {"r²SCAN+rVV10": 2.67, "r²SCAN": 2.78, "rev-vdW-DF2": 2.59, "PBE0-D3(BJ)": 2.65}, "products": {"r²SCAN+rVV10": 1.08, "r²SCAN": 1.18, "rev-vdW-DF2": 0.94, "PBE0-D3(BJ)": 1.0}}, "barrier_eV": {"r²SCAN+rVV10": 2.63, "r²SCAN": 2.64, "rev-vdW-DF2": 2.52, "PBE0-D3(BJ)": 2.62}, "r²SCAN+rVV10": {"zero-point_energies_to_add_eV": {"before the top": 0.09, "top": 0.12, "products": 0.26}, "top's_imaginary_wavenumber_with_the_rest_of_the_film_held_per_cm": 1100, "bare_film": {"M's_neighbours_Å": "O 1.59, O 1.60, O 1.62, O 1.65", "X's_neighbours_Å": "Si 1.62, Si 1.62", "angles_at_X_from_M_degrees": [137], "distances_Å": {"M–X": 1.62}, "Bader_charges": {"M": 3.26, "X": -1.63}, "gap_at_Γ_eV": {"r²SCAN+rVV10": 5.85, "PBE0-D3(BJ)": 7.85}}, "before the top": {"distances_Å": {"M–X": 1.63, "M–Y": 4.12, "Y–H": 0.75, "X–H": 4.35}, "Bader_charges": {"M": 3.26, "X": -1.63, "Y": -0.06, "H": 0.07}, "Y's_neighbours_Å": "H 0.75", "gap_at_Γ_eV": {"r²SCAN+rVV10": 5.88, "PBE0-D3(BJ)": 7.88}}, "top": {"distances_Å": {"M–X": 1.92, "M–Y": 1.63, "Y–H": 1.03, "X–H": 1.19}, "Bader_charges": {"M": 3.2, "X": -1.53, "Y": -0.54, "H": 0.5}, "gap_at_Γ_eV": {"r²SCAN+rVV10": 5.82, "PBE0-D3(BJ)": 7.77}}, "products": {"distances_Å": {"M–X": 3.23, "M–Y": 1.44, "Y–H": 2.53, "X–H": 0.99}, "Bader_charges": {"M": 3.11, "X": -1.5, "Y": -0.64, "H": 0.68}, "Y's_neighbours_Å": "Si 1.44", "gap_at_Γ_eV": {"r²SCAN+rVV10": 5.78, "PBE0-D3(BJ)": 7.79}}, "atoms_about_M_at_the_top_Å": "Si(M) 0.00 0.00 0.00; O 0.13 1.39 0.83; H(Y) -0.38 -0.73 -1.40; O 1.02 -1.09 0.71; O -1.55 -0.39 0.44; H(H) 0.35 -0.13 -1.79; O(X) 1.16 0.65 -1.38; Si -2.71 0.34 -0.40; O -1.98 1.34 -1.44; P 2.58 -0.98 0.54; O 3.09 0.39 0.63; Si 2.17 1.88 -1.76; O 2.83 -1.72 -0.82; O 0.85 -2.30 -2.63; O 1.76 3.10 -0.83; O 3.74 1.60 -1.68; O 1.89 2.32 -3.32", "rates": {"25 °C": {"log10_prefactor_per_s": 11.7, "log10_rate_once_there_per_s": -32.7, "log10_rate_at_1_bar_per_s": -39.6, "its_range_over_the_methods": [-41.5, -38.2], "free_energy_of_reaction_eV": 1.64}, "400 °C": {"log10_prefactor_per_s": 11.6, "log10_rate_once_there_per_s": -8.0, "log10_rate_at_1_bar_per_s": -13.9, "its_range_over_the_methods": [-14.7, -13.2], "free_energy_of_reaction_eV": 2.13}, "900 °C": {"log10_prefactor_per_s": 11.5, "log10_rate_once_there_per_s": 0.2, "log10_rate_at_1_bar_per_s": -5.1, "its_range_over_the_methods": [-5.6, -4.8], "free_energy_of_reaction_eV": 2.79}}}}, {"cell": 3, "atoms_M_and_X": [29, 53], "chosen_for": "a low top", "outcome": "The path has one saddle.", "over_the_free_gas_and_the_bare_film_eV": {"before the top": {"r²SCAN+rVV10": -0.15, "r²SCAN": -0.05, "rev-vdW-DF2": -0.14, "PBE0-D3(BJ)": -0.15}, "top": {"r²SCAN+rVV10": 2.09, "r²SCAN": 2.2, "rev-vdW-DF2": 2.08, "PBE0-D3(BJ)": 2.09}, "products": {"r²SCAN+rVV10": 0.79, "r²SCAN": 0.9, "rev-vdW-DF2": 0.82, "PBE0-D3(BJ)": 0.73}}, "barrier_eV": {"r²SCAN+rVV10": 2.24, "r²SCAN": 2.25, "rev-vdW-DF2": 2.21, "PBE0-D3(BJ)": 2.24}, "r²SCAN+rVV10": {"zero-point_energies_to_add_eV": {"before the top": 0.07, "top": 0.12, "products": 0.24}, "top's_imaginary_wavenumber_with_the_rest_of_the_film_held_per_cm": 1033, "bare_film": {"M's_neighbours_Å": "O 1.62, O 1.62, O 1.63, O 1.64", "X's_neighbours_Å": "Si 1.62, Si 1.63", "angles_at_X_from_M_degrees": [132], "distances_Å": {"M–X": 1.63}, "Bader_charges": {"M": 3.26, "X": -1.62}, "gap_at_Γ_eV": {"r²SCAN+rVV10": 5.85, "PBE0-D3(BJ)": 7.85}}, "before the top": {"distances_Å": {"M–X": 1.63, "M–Y": 3.39, "Y–H": 0.75, "X–H": 3.2}, "Bader_charges": {"M": 3.26, "X": -1.62, "Y": 0.02, "H": -0.01}, "Y's_neighbours_Å": "H 0.75", "gap_at_Γ_eV": {"r²SCAN+rVV10": 5.9, "PBE0-D3(BJ)": 7.91}}, "top": {"distances_Å": {"M–X": 1.94, "M–Y": 1.63, "Y–H": 0.98, "X–H": 1.26}, "Bader_charges": {"M": 3.21, "X": -1.52, "Y": -0.49, "H": 0.44}, "gap_at_Γ_eV": {"r²SCAN+rVV10": 5.96, "PBE0-D3(BJ)": 7.95}}, "products": {"distances_Å": {"M–X": 2.7, "M–Y": 1.45, "Y–H": 2.34, "X–H": 0.96}, "Bader_charges": {"M": 3.13, "X": -1.45, "Y": -0.66, "H": 0.66}, "Y's_neighbours_Å": "Si 1.45", "gap_at_Γ_eV": {"r²SCAN+rVV10": 5.9, "PBE0-D3(BJ)": 7.92}}, "atoms_about_M_at_the_top_Å": "Si(M) 0.00 0.00 0.00; O -1.01 1.22 -0.35; H(Y) 1.36 0.54 0.72; O -0.24 -1.46 -0.70; O -0.45 -0.48 1.52; H(H) 1.62 0.68 -0.21; O(X) 1.24 0.52 -1.40; Si -2.24 1.90 0.46; Si 2.06 -0.37 -2.47; O 1.15 -1.63 -2.92; O 0.49 3.11 1.63; O 2.06 0.82 2.87; O 3.47 -0.86 -1.84; O 3.49 2.26 1.17; Si 3.55 1.23 2.42; O 2.38 0.49 -3.83", "rates": {"25 °C": {"log10_prefactor_per_s": 10.7, "log10_rate_once_there_per_s": -27.1, "log10_rate_at_1_bar_per_s": -29.8, "its_range_over_the_methods": [-31.6, -29.5], "free_energy_of_reaction_eV": 1.33}, "400 °C": {"log10_prefactor_per_s": 10.7, "log10_rate_once_there_per_s": -6.0, "log10_rate_at_1_bar_per_s": -9.5, "its_range_over_the_methods": [-10.3, -9.4], "free_energy_of_reaction_eV": 1.78}, "900 °C": {"log10_prefactor_per_s": 10.6, "log10_rate_once_there_per_s": 1.0, "log10_rate_at_1_bar_per_s": -2.6, "its_range_over_the_methods": [-3.0, -2.5], "free_energy_of_reaction_eV": 2.37}}}}, {"cell": 3, "atoms_M_and_X": [30, 69], "chosen_for": "low products", "outcome": "The path has one saddle. The products' lowest form is 0.34 eV under the path's own end.", "over_the_free_gas_and_the_bare_film_eV": {"before the top": {"r²SCAN+rVV10": 0.23, "r²SCAN": 0.33, "rev-vdW-DF2": 0.32, "PBE0-D3(BJ)": 0.21}, "top": {"r²SCAN+rVV10": 2.52, "r²SCAN": 2.62, "rev-vdW-DF2": 2.51, "PBE0-D3(BJ)": 2.47}, "products": {"r²SCAN+rVV10": 0.51, "r²SCAN": 0.62, "rev-vdW-DF2": 0.66, "PBE0-D3(BJ)": 0.41}}, "barrier_eV": {"r²SCAN+rVV10": 2.29, "r²SCAN": 2.29, "rev-vdW-DF2": 2.19, "PBE0-D3(BJ)": 2.27}, "r²SCAN+rVV10": {"zero-point_energies_to_add_eV": {"before the top": 0.15, "top": 0.13, "products": 0.25}, "top's_imaginary_wavenumber_with_the_rest_of_the_film_held_per_cm": 948, "bare_film": {"M's_neighbours_Å": "O 1.62, O 1.62, O 1.63, O 1.64", "X's_neighbours_Å": "Si 1.63, Si 1.63", "angles_at_X_from_M_degrees": [156], "distances_Å": {"M–X": 1.63}, "Bader_charges": {"M": 3.27, "X": -1.64}, "gap_at_Γ_eV": {"r²SCAN+rVV10": 5.85, "PBE0-D3(BJ)": 7.85}}, "before the top": {"distances_Å": {"M–X": 1.63, "M–Y": 3.16, "Y–H": 0.74, "X–H": 2.45}, "Bader_charges": {"M": 3.27, "X": -1.64, "Y": 0.0, "H": 0.0}, "Y's_neighbours_Å": "H 0.74", "gap_at_Γ_eV": {"r²SCAN+rVV10": 5.88, "PBE0-D3(BJ)": 7.89}}, "top": {"distances_Å": {"M–X": 1.98, "M–Y": 1.65, "Y–H": 1.02, "X–H": 1.19}, "Bader_charges": {"M": 3.21, "X": -1.52, "Y": -0.54, "H": 0.48}, "gap_at_Γ_eV": {"r²SCAN+rVV10": 5.86, "PBE0-D3(BJ)": 7.73}}, "products": {"distances_Å": {"M–X": 3.83, "M–Y": 1.46, "Y–H": 2.09, "X–H": 0.97}, "Bader_charges": {"M": 3.13, "X": -1.48, "Y": -0.67, "H": 0.67}, "Y's_neighbours_Å": "Si 1.46", "gap_at_Γ_eV": {"r²SCAN+rVV10": 5.91, "PBE0-D3(BJ)": 7.91}}, "atoms_about_M_at_the_top_Å": "Si(M) 0.00 0.00 0.00; O -0.69 1.44 -0.28; O -0.39 -0.89 -1.31; H(Y) 0.54 -1.25 0.93; O 1.59 0.45 0.02; H(H) -0.41 -1.19 1.32; O(X) -1.41 -0.55 1.27; Si -0.29 -2.47 -1.59; O -0.50 -3.21 -0.16; O 0.86 -0.19 3.29; Si -2.51 -0.49 2.49; O -1.72 -0.06 3.85; O -3.68 0.54 2.11; O -3.19 -1.91 2.76", "rates": {"25 °C": {"log10_prefactor_per_s": 12.9, "log10_rate_once_there_per_s": -25.8, "log10_rate_at_1_bar_per_s": -37.2, "its_range_over_the_methods": [-38.9, -36.4], "free_energy_of_reaction_eV": 1.05}, "400 °C": {"log10_prefactor_per_s": 12.6, "log10_rate_once_there_per_s": -4.5, "log10_rate_at_1_bar_per_s": -12.9, "its_range_over_the_methods": [-13.6, -12.5], "free_energy_of_reaction_eV": 1.52}, "900 °C": {"log10_prefactor_per_s": 12.4, "log10_rate_once_there_per_s": 2.6, "log10_rate_at_1_bar_per_s": -4.6, "its_range_over_the_methods": [-5.0, -4.4], "free_energy_of_reaction_eV": 2.15}}}}], "run_times": ["r²SCAN+rVV10 relaxation of the film alone, in VASP, 3 runs (110 atoms): 235 to 274 s each on 16 vCPUs (Intel Xeon).", "a search for the reaction's paths with the learned potential PET-MAD and D3(BJ), 3 runs (112 atoms): 2,764 to 3,662 s each on 8 vCPUs (AMD EPYC).", "r²SCAN+rVV10 search for the saddle and its two sides, in VASP, with the learned potential PET-MAD choosing the steps, 6 runs (112 atoms): 1,616 to 3,046 s each on 16 vCPUs (AMD EPYC, Intel Xeon).", "r²SCAN+rVV10 relaxation of the products, in VASP, with the learned potential PET-MAD choosing the steps, 6 runs (112 atoms): 189 to 338 s each on 16 vCPUs (AMD EPYC, Intel Xeon).", "single points in r²SCAN+rVV10, then rev-vdW-DF2, then r²SCAN, then PBE0-D3(BJ), in VASP, 22 runs (2 to 112 atoms): 162 to 1,911 s each on 16 vCPUs (AMD EPYC, Intel Xeon).", "r²SCAN+rVV10 vibrations of the reacting atoms, by finite differences, in VASP, 24 runs (110 to 112 atoms): 647 to 1,732 s each on 16 vCPUs (AMD EPYC, Intel Xeon).", "r²SCAN+rVV10 single points with no spin, opposed spins and as a triplet, in VASP, 12 runs (112 atoms): 705 to 5,445 s each on 16 vCPUs (AMD EPYC, Intel Xeon).", "r²SCAN+rVV10 relaxation of the film once the gas is taken out, in VASP, with the learned potential PET-MAD choosing the steps, 6 runs (110 atoms): 143 to 324 s each on 16 vCPUs (AMD EPYC, Intel Xeon).", "r²SCAN+rVV10 relaxation and vibrations of the free gas, in VASP (2 atoms): 198 s on 16 vCPUs (AMD EPYC)."]}